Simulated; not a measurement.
{"subject": "Diffusion of one Pd adatom on TiN(111), with a full layer of F in the places of the next N", "series": ["Adatoms on TiN(111), with a full layer of F in the places of the next N, in which the adatom changes"], "substrate": "The cell has Ti₄₈F₁₂N₃₆O₁₂ and one adatom, in 10.35 × 10.35 Å at 120°, and is 24.9 Å high. The slab was cut from the bulk crystal, with 7 atomic layers, of which 4 are Ti. The lowest 3 are held at the bulk's places. A held layer of O covers its back. Its lattice constants are r²SCAN+rVV10's. The full, ordered layer is an idealised ending. The clean slab was relaxed in each semilocal method, also from one random shake, which found nothing lower by over 0.02 eV.", "method": {"r²SCAN+rVV10": "Plane-wave PAW in the DFT code, with a cutoff of 570 eV (the middle of a smooth one), 3 × 3 k-points centred on Γ, Gaussian smearing of 0.15 eV extrapolated to zero, and a dipole correction. Sites and saddles were run without spin, unless a test of each found a lower magnetic state. Each site and saddle is converged to 0.03 eV/Å on DFT's own forces, and each saddle's DFT curvature along its path is negative or nearly zero, unless a doubt says otherwise. Forces had an SCF tolerance of 1e-6 eV an atom, which is looser than the default. Each energy had the default, and the program's search for lower electronic states.", "rev-vdW-DF2": "Converged in the same way in the same cell, with a cutoff of 510 eV. Its points began at r²SCAN+rVV10's, and it had no search of its own for other sites or paths.", "RPBE": "Converged in the same way in the same cell, with a cutoff of 510 eV. Its points began at r²SCAN+rVV10's, and it had no search of its own for other sites or paths.", "search": "The learned potential PET-MAD-S v1.6.0, corrected to this case's 36 r²SCAN+rVV10 points, proposed the structures. From 6 unlike places it found 1 site and traced 2 paths between sites. Exchange with the surface's atoms isn't covered. Every energy here is DFT's, but which sites a saddle joins, and the stability of each point in other directions, rest on that corrected potential. Two uncorrected potentials also relaxed starts on and between the surface's caps. DFT tried 2 proposals of theirs, which gave no site under the lowest until then.", "left_out": "The energies have no zero-point or thermal part, and no spin–orbit coupling. The cell is neutral, and the surface has no defects but those named."}, "known_errors": ["Against 87 measured barriers on flat faces, mostly of metals, r²SCAN+rVV10's median error is 26% (0.08 eV), more often too high than too low, which misses our mark of 20%. Between cases that share an adatom or a substrate and differ by over 0.1 eV, it has the right order in 169 of 186 pairs, with a mean error of 47% of the mean difference. The measurements have errors too, and those of different laboratories sometimes differ severalfold. Only 9 of them aren't on metals (Ge(001), Si(001), TiO2(110), graphene), and there the median error is 31% (0.09 eV), or 26% in PBEsol.", "Against 26 measured adsorption energies of metal atoms, nearly all on metals, r²SCAN+rVV10's median error is 26% (0.53 eV; always guessing the measured median gives 15%), and it binds too strongly in 21. That misses our mark of 10%.", "A harder search from other starts, begun on another potential, was made for 19 random cases of this sort (4 slower ones, on the less symmetric faces above all, had not ended, and may do worse). It changed 1 of 18 barriers by over 0.03 eV (+0.12 eV), and 3 more had a value in only one of the searches. Rearranged structures are only met by chance, and it met one over 0.1 eV below the usual search's lowest in 4 of those cases. In one its lowest site was 0.1 eV (3%) lower.", "Thicker or wider slabs of this sort weren't tried with an adatom."], "meanings": "An adsorption energy is from the clean slab and the free atom, and is negative where the atom binds. A barrier for hopping is the highest saddle on the lowest route that was found from the adatom's lowest site to a copy of it, less that site's energy. A structure counts as rearranged, and not as a site, if an atom of the slab has left its place, or if the adatom lies over 2 Å below where it would touch the slab from above (by covalent radii). The capping F isn't counted in that height, so a site may lie between the caps or under them. At a site no such F has come off the slab.", "doubts": ["Some of these results are doubtful; see the notes after them."], "energies_eV": {"adsorption energy": {"r²SCAN+rVV10": -1.105, "rev-vdW-DF2": -0.736, "RPBE": 0.005}, "adsorption energy in the rearranged structure": {"r²SCAN+rVV10": -1.323}}, "not_found": ["r²SCAN+rVV10 has no barrier for hopping in the easiest direction, as the paths that were tried lead down into a rearranged structure."], "agreement_between_methods": ["The adsorption energy spans 1.110 eV among these 3 methods, or 180% of their mean size."], "sites_and_saddles_in_r²SCAN+rVV10": {"lowest site": {"nearest_neighbours_A": "2 F at 2.18, 1 Ti at 2.42, 1 F at 2.75, 2 Ti at 2.90", "height_over_the_clean_slab's_outermost_atom_A": 0.9, "most_displaced_atom_of_the_slab": "F, by 0.78 Å", "adatom's_Bader_charge_e": 0.14, "adatom's_Hirshfeld_moment_muB": 0.0, "change_in_the_work_function_eV": -0.28, "atoms_around_the_adatom_A": "Pd 0.00 0.00 0.00; F 1.88 -0.97 -0.49; F -1.78 1.15 -0.49; Ti -0.51 -0.88 -2.20; F 1.30 2.26 -0.86; Ti -0.52 1.99 -2.04; Ti 1.98 0.54 -2.04; F -1.39 -2.42 -0.96; N 0.36 0.62 -3.28; Ti -3.03 0.66 -2.09; Ti 2.09 -2.30 -2.09; N -2.23 -0.87 -3.23; N 0.36 -2.37 -3.23; F -1.35 3.67 -0.96; F 3.85 0.66 -0.96; F -3.92 -0.86 -0.88; F 1.22 -3.83 -0.88"}, "rearranged structure": {"energy_over_the_lowest_site_eV": -0.218, "nearest_neighbours_A": "1 F at 2.26, 2 Ti at 2.48, 1 Ti at 2.57", "height_over_the_clean_slab's_outermost_atom_A": 0.71, "most_displaced_atom_of_the_slab": "F, by 2.20 Å, with its neighbours 1 Ti at 1.92 Å", "adatom's_Bader_charge_e": -0.49, "adatom's_Hirshfeld_moment_muB": 0.0, "change_in_the_work_function_eV": 0.18, "atoms_around_the_adatom_A": "Pd 0.00 0.00 0.00; F 1.12 1.94 0.32; Ti -1.56 0.24 -1.91; Ti 0.99 -1.23 -1.91; Ti 1.01 1.75 -1.59; F -2.58 -1.31 -0.73; F 0.16 -2.89 -0.73; F -2.52 1.77 -0.71; F 2.79 -1.29 -0.71; N -0.72 -1.24 -3.04; N -0.68 1.74 -2.95; N 1.85 0.28 -2.95; F -0.07 3.56 -0.76; F 3.12 1.72 -0.76; Ti -1.59 -2.76 -1.95; Ti -1.64 3.25 -1.97; Ti 3.64 0.20 -1.97"}}, "clean_surface": {"work_function_eV": {"r²SCAN+rVV10": 4.28, "rev-vdW-DF2": 4.67, "RPBE": 4.54}, "top_layer's_d_band_centre_from_the_Fermi_level_eV": {"r²SCAN+rVV10": {"Ti": 0.63}}}, "free_atom": {"moment_muB": {"r²SCAN+rVV10": 0.0, "rev-vdW-DF2": 0.0, "RPBE": 0.0}}, "notes_on_the_results": {"doubts": ["The search met a structure in which the atom has gone beneath the surface, or displaced or reacted with its atoms, and which is 0.22 eV lower in r²SCAN+rVV10. So any barriers are those of a metastable adatom, and the barrier to that structure, which wasn't calculated, may be lower."]}, "run_times": ["r²SCAN+rVV10 relaxation of a clean slab (108 atoms): 615 s on 16 vCPUs (AMD EPYC).", "search for sites and paths on the learned potential PET-MAD-S v1.6.0 (109 atoms): 286 s on 8 vCPUs (AMD EPYC).", "r²SCAN+rVV10 single points that steer the search in the DFT code, 10 runs (109 atoms): 12 to 29 s each on one H100.", "search for sites and paths on the learned potential PET-MAD-S v1.6.0, corrected to the DFT points so far, 3 runs (109 atoms): 415 to 577 s each on 8 vCPUs (AMD EPYC).", "r²SCAN+rVV10 points that settle a minimum, and its search for lower states, in the DFT code, 3 runs (109 atoms): 68 to 83 s each on one H100.", "r²SCAN+rVV10 points that settle a saddle, and its search for lower states, in the DFT code, 2 runs (109 atoms): 82 to 98 s each on one H100.", "search for sites between the caps, on the learned potential PET-MAD-S v1.6.0 (109 atoms): 34 s on 16 vCPUs (Intel Xeon).", "search for sites between the caps, on the learned potential PET-OMAD-S v1.0.0 (109 atoms): 36 s on 16 vCPUs (AMD EPYC).", "r²SCAN+rVV10 single point of a clean slab, with the search for lower states, in the DFT code (108 atoms): 613 s on 16 vCPUs (AMD EPYC).", "r²SCAN+rVV10 states of a free atom in the DFT code (1 atoms): 141 s on 8 vCPUs (AMD EPYC).", "rev-vdW-DF2 relaxation of a clean slab, 2 runs (108 atoms): 41 to 285 s each on 16 vCPUs (AMD EPYC).", "rev-vdW-DF2 single point of a clean slab, with the search for lower states, in the DFT code (108 atoms): 246 s on 16 vCPUs (AMD EPYC).", "rev-vdW-DF2 states of a free atom in the DFT code (1 atoms): 38 s on 8 vCPUs (AMD EPYC).", "rev-vdW-DF2 points that settle a minimum, and its search for lower states, in the DFT code (109 atoms): 45 s on one H100.", "RPBE relaxation of a clean slab, 2 runs (108 atoms): 29 to 284 s each on 16 vCPUs (AMD EPYC).", "RPBE single point of a clean slab, with the search for lower states, in the DFT code (108 atoms): 239 s on 16 vCPUs (AMD EPYC).", "RPBE states of a free atom in the DFT code (1 atoms): 17 s on 8 vCPUs (AMD EPYC).", "RPBE points that settle a minimum, and its search for lower states, in the DFT code (109 atoms): 39 s on one H100."]}